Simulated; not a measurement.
{"formula": "Cu2RhBr6", "space_group": "C2/m", "property": "plasma frequency and Fermi velocity", "method": {"name": "r²SCAN+U+rVV10 (U = 3 eV on Cu)", "program": "The DFT code and BoltzTraP2 26.3.1", "known_error": "In our tests on 28 metals, its plasma frequencies missed the measured ones by 13% in the median and were mostly too high, most of all in the magnets Fe and FeSn, at 1.7 and 2.6 times the measured."}, "notes": ["BoltzTraP2 interpolated the bands from 845 irreducible k-points. The sums over the Fermi surface are at 300 K, without spin–orbit coupling. The plasma frequency is Drude's, unscreened. All electrons are taken to have one mean free path λ, which isn't calculated. Correlations that make electrons heavier are left out.", "These figures depend on the U, and this method can leave a real Mott insulator metallic.", "These are the figures of the magnetic order that is given, and can change much with that order.", "The remaining notes are on the crystal's structure and ground state.", "r²SCAN+U+rVV10 can choose the wrong magnetic order, or give one to a crystal that really has none."], "caution": "The crystal's structure or ground state is in some doubt; see the notes after the results.", "values": {"plasma_frequency_eV": 1.24, "rms_fermi_velocity_1e5_m_per_s": 1.59, "resistivity_times_mean_free_path_1e-16_ohm_m2": 57.6, "lowest_plasma_frequency_eV": 0.35, "highest_plasma_frequency_eV": 1.99, "resistivity_times_mean_free_path_along_best_axis_1e-16_ohm_m2": 23.7, "resistivity_times_mean_free_path_along_worst_axis_1e-16_ohm_m2": 542, "spin_polarisation_of_current_percent": -100}, "structure": {"cell": {"a": 14.04, "b": 3.621, "c": 8.636, "beta": 102.1}, "sites": [["Cu", "4i", 0.3277, 0, 0.6422], ["Rh", "2a", 0, 0, 0], ["Br", "4i", 0.1376, 0, 0.5363], ["Br", "4i", 0.173, 0, 0.1473], ["Br", "4i", 0.4601, 0, 0.1741]], "relaxed_in": "r²SCAN+U+rVV10 (U = 3 eV on Cu)", "starting_structure": "a calculated one from the Alexandria database"}, "ground_state": {"method": "r²SCAN+U+rVV10", "program": "dft", "energy_above_hull_meV_per_atom": 27, "magnetic_order": "ferromagnetic", "kind_of_order_is_decided_in_this_method": false}, "notes_on_the_results": {"notes": ["The plasma frequency is 1.99 eV along b, 0.74 at 16° from c and 0.35 at 16° from the normal to the bc plane, with a root mean square of 1.24.", "The resistivity times λ is 23.7 × 10⁻¹⁶ Ω m² along b, 125 at 16° from c and 542 at 16° from the normal to the bc plane, with a harmonic mean of 57.6.", "The mean plasma frequency is 0.00 eV for the majority spin and 1.24 eV for the minority spin, which add in squares. In these sums the two spins have 0.00 and 0.55 states per eV and atom. With one relaxation time, the current's spin polarisation is 100%, in favour of the minority spin.", "The remaining notes are on the crystal's structure and ground state.", "The magnetic order is undecided, since the lowest states are too close to rank with confidence.", "The crystal comes out as a metal with its U, which suits insulators: a U favours moments, and an order of charges or orbitals that would open a gap can be missed."]}, "run_times": {"this_property": ["r²SCAN+U+rVV10 single point with band energies, 6 runs (9 atoms, 480 k-points, spin-polarised): from 38 s (bands at 422 k-points) to 49 s (bands at 111 k-points) on 16 vCPUs (Intel Xeon), summing to 4.3 min.", "BoltzTraP2, band interpolation and Boltzmann transport, 3 runs (9 atoms, 5 bands): from 3 s (111 irreducible k-points) to 6 s (845 irreducible k-points) on 4 vCPUs (AMD EPYC), summing to 12 s.", "Together these used 70 vCPU-minutes."]}}